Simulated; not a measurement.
{"formula": "Pd12Cu6Ge", "space_group": "R-3", "property": "plasma frequency and Fermi velocity", "method": {"name": "r²SCAN", "program": "The DFT code and BoltzTraP2 26.3.1", "known_error": "In our tests on 28 metals, its plasma frequencies missed the measured ones by 13% in the median and were mostly too high, most of all in the magnets Fe and FeSn, at 1.7 and 2.6 times the measured."}, "notes": ["BoltzTraP2 interpolated the bands from 3299 irreducible k-points. The sums over the Fermi surface are at 300 K, without spin–orbit coupling. The plasma frequency is Drude's, unscreened. All electrons are taken to have one mean free path λ, which isn't calculated. Correlations that make electrons heavier are left out."], "structure": {"cell": {"a": 11.736, "c": 6.639}, "sites": [["Pd", "18f", 0.015, 0.1416, 0.666], ["Pd", "18f", 0.0683, 0.5606, 0.6708], ["Cu", "18f", 0.0347, 0.2813, 0.3324], ["Ge", "3a", 0, 0, 0]], "relaxed_in": "r²SCAN", "starting_structure": "a calculated one from the Alexandria database"}, "values": {"plasma_frequency_eV": 3.32, "rms_fermi_velocity_1e5_m_per_s": 2.99, "resistivity_times_mean_free_path_1e-16_ohm_m2": 16.9, "lowest_plasma_frequency_eV": 2.95, "highest_plasma_frequency_eV": 3.95, "resistivity_times_mean_free_path_along_best_axis_1e-16_ohm_m2": 12.4, "resistivity_times_mean_free_path_along_worst_axis_1e-16_ohm_m2": 20.6}, "ground_state": {"method": "r²SCAN", "program": "dft", "energy_above_hull_meV_per_atom": 44, "magnetic_order": "none"}, "notes_on_the_results": {"notes": ["The plasma frequency is 2.95 eV in the ab plane and 3.95 along c, with a root mean square of 3.32. On their own k-mesh, these sums have 0.66 states per eV and atom at the Fermi level.", "The resistivity times λ is 20.6 × 10⁻¹⁶ Ω m² in the ab plane and 12.4 along c, with a harmonic mean of 16.9."]}, "run_times": {"this_property": ["r²SCAN single point with band energies, 17 runs (19 atoms, 200 k-points): from 25 s (bands at 60 k-points) to 3.7 min (bands at 376 k-points) on 16 vCPUs (Intel Xeon), summing to 27 min.", "BoltzTraP2, band interpolation and Boltzmann transport, 4 runs (19 atoms, 12 bands): from 4 s (60 irreducible k-points) to 13 s (1,128 irreducible k-points) on 4 vCPUs (AMD EPYC), summing to 31 s.", "BoltzTraP2, band interpolation and Boltzmann transport (19 atoms, 12 bands, 3,299 irreducible k-points): 32 s on 32 vCPUs (Intel Xeon).", "Together these used 7.6 vCPU-hours."]}}